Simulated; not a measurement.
{"formula": "BaPrNpO6", "space_group": "P-31c", "property": "refractive index and optical absorption", "method": {"name": "r²SCAN by independent particles, moved to HSE06's gap, without excitons, local fields, phonons or spin–orbit coupling", "program": "our DFT code", "known_error": "We have no test with 4f electrons held in the core, and in our tests on 54 other crystals with direct gaps over 1.2 eV, it missed the refractive index measured below the gap by 3% on average."}, "notes": ["The onsets share the error of HSE06's gap. In our three tests on gaps that end in an empty f level, HSE06 without spin–orbit coupling lay 0 to 1.1 eV above the measured optical gap.", "The remaining notes are on the crystal's structure and ground state.", "Pr is calculated as trivalent, with its 4f electrons held in the core, so their moment and levels are left out. Its PAW file is pslibrary's, regenerated with an added f projector that was set by agreement with VASP.", "With spin–orbit coupling a gap in r²SCAN is usually too narrow, so it needn't be nearer the real one than the gap without.", "The ground state's values with spin–orbit coupling are our DFT code's without it, plus the changes that VASP finds in r²SCAN, since our DFT code can't add it with our PAW files that hold 4f electrons in the core."], "caution": "Some of these results are doubtful; see the notes after them.", "values": {"refractive_index_at_long_wavelengths": 1.97, "electronic_permittivity": 3.88, "refractive_index_at_589_nm": 2.03, "refractive_index_at_589_nm_by_polarisation": {"across c": 2.08, "along c": 1.93}, "birefringence_at_long_wavelengths": 0.142, "birefringence_at_589_nm": 0.156, "abbe_number": 21, "onset_of_direct_absorption_at_1_per_μm_eV": 3.36, "onset_above_band_gap_eV": 0.16, "onset_of_direct_absorption_at_10_per_μm_eV": 4.27, "direct_absorption_at_589_nm_per_μm": 0, "efficiency_of_an_ideal_solar_cell_0.5_μm_thick_by_direct_absorption_percent": 1.7}, "structure": {"cell": {"a": 6.068, "c": 10.366}, "sites": [["Ba", "2b", 0, 0, 0], ["Pr", "2c", "1/3", "2/3", 0.25], ["Np", "2d", "2/3", "1/3", 0.25], ["O", "12i", 0.0452, 0.3962, 0.645]], "relaxed_in": "r²SCAN", "starting_structure": "a calculated one from the Alexandria database"}, "ground_state": {"method": "r²SCAN", "program": "our DFT code", "energy_above_hull_meV_per_atom": 106, "magnetic_order_without_4f_moments": "none"}, "notes_on_the_results": {"notes": ["Every transition is moved up by 1.69 eV, which makes the least direct gap 3.21 eV, as in HSE06. That is also its band gap, to within 0.02 eV.", "The transition across r²SCAN's least direct gap, at M, is forbidden or nearly so: its Kane energy 2|p|²/m is under 0.01 eV. No transition at that point up to 3.0 eV higher has a mean Kane energy of 1 eV.", "The polarisations' onsets lie close together: their spread, from where one reaches 1 per μm to where all do, is 0.06 eV.", "Up to 10 eV, the mean ε₂, smoothed by 0.1 eV, has 5 peaks, of which the lowest in energy and the most prominent are 0.22 at 3.5 eV, 4.2 at 4.7 eV, 6.2 at 7.4 eV and 5.4 at 8.7 eV.", "The shift exceeds the gap that it corrects, so the strength of the absorption near the edge is uncertain. With an empty 5f shell, the real absorption can begin far under HSE06's gap. UO₃'s begins about 1 eV under it (Wei et al., Chem. Sci. 16, 6744, 2025), and uranyl salts absorb from 2.5 eV (Skrodzki et al., Sci. Rep. 8, 11629, 2018), though our HSE06 gives UO₂F₂ a gap of 5.0 eV. If p, d or f levels of Np form a band edge, spin–orbit coupling mixes them, which can brighten a weak or forbidden transition, though not one that parity forbids. The 4f electrons of Pr are held in the core, so every transition from or to them is missing, and the real crystal can absorb light below these onsets. r²SCAN misplaces the f levels of Np, so the transitions from or to them are unreliable.", "Spin–orbit coupling, which is left out, narrows the least direct gap by an estimated 0.36 eV, and may move the onsets by as much. A solar cell's efficiency could be far from this one.", "The remaining notes are on the crystal's structure and ground state.", "Pr's filled 4f level can really lie above the anions' bands, and narrow the gap greatly. Pr is really tetravalent in oxides such as PrO₂, but is held trivalent here. By this crystal's formula, its anions need more than three electrons from each Pr, so it may really hold Pr⁴⁺, with another gap, a smaller volume and a lower energy.", "The ground state's band edges weren't searched for again with spin–orbit coupling, so its gap with that may be too wide."]}, "run_times": {"this_property": ["Our DFT code, HSE06 single point with band energies (18 atoms, 48 k-points, bands at 3 k-points): 2.7 min on 16 vCPUs (Intel Xeon).", "Our DFT code, r²SCAN single point with independent-particle optics, 2 runs (18 atoms, 75 k-points): 46 s (1 k-point for the optics, 73 empty bands) and 17 min (110 empty bands, k·p interpolation between the k-points) on 4 vCPUs (Intel Xeon).", "Together these used 1.9 vCPU-hours."]}}